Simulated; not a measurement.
{"formula": "AgGaS2", "space_group": "I-42d", "property": "the phonon spectrum, its stability, and the vibrational entropy and zero-point energy", "method": {"name": "harmonic phonons, starting from the crystal as relaxed in r²SCAN", "program": "dft", "settings": {"functional": "r2SCAN"}, "run_in": "r²SCAN", "as_run": ["Harmonic phonons with r²SCAN, by frozen waves at 4 distinct wavevectors, interpolated by phonopy from a superlattice that is at least 11 Å across. The LO–TO splitting is from Born charges and ε∞ found by perturbation theory with r²SCAN."], "by_quantity": ["standard entropy: r²SCAN, harmonic, at 298 K", "heat capacity: r²SCAN, harmonic, at constant volume, at 298 K", "highest phonon at Γ without LO–TO splitting: r²SCAN, harmonic"], "in_general": "Force constants come from frozen waves, after relaxing the crystal again if the functional is another, and the LO–TO splitting from Born charges. Anharmonicity is left out, so a structure that heat keeps stable can have imaginary modes. Soft modes depend strongly on the cell, and therefore on the functional. Nine in ten simple crystals' entropies lie within 6% of measured ones (76 tests; CRC Handbook; Robie and Hemingway, 1995). The DFT code gives the forces and Born charges. Our own scripts find the force constants and frequencies at the calculated wavevectors. phonopy interpolates between them, and the scripts sum over its modes."}, "notes": ["Harmonic phonons with r²SCAN, by frozen waves at 4 distinct wavevectors, interpolated by phonopy from a superlattice that is at least 11 Å across. The LO–TO splitting is from Born charges and ε∞ found by perturbation theory with r²SCAN.", "Dispersion: every mode's frequency in cm⁻¹ along three lines from Γ, in the reciprocal axes of the conventional cell, up to the wave that doubles the primitive cell. A point with * is interpolated. At ζ = 0 the modes have the field of a long wave along that line."], "values": {"has_no_imaginary_phonon_by_r²SCAN": true, "lowest_optical_phonon_at_Γ_(negative_if_imaginary)_by_r²SCAN_in_cm⁻¹": 34, "highest_phonon_at_Γ_without_the_LO_shift_by_r²SCAN_in_cm⁻¹": 359, "lowest_phonon_among_the_waves_that_double_the_cell_(negative_if_imaginary)_by_r²SCAN_in_cm⁻¹": 34, "most_imaginary_phonon_(negative_or_0_if_there_is_none)_by_r²SCAN_in_cm⁻¹": 0, "top_of_the_phonon_spectrum_by_r²SCAN_in_cm⁻¹": 390, "mean_phonon_frequency_by_r²SCAN_in_cm⁻¹": 194, "ratio_of_the_lowest_phonon_gap's_upper_edge_to_its_lower_(1_if_there_is_no_gap)_by_r²SCAN": 1.19, "zero-point_energy_by_r²SCAN_in_meV_per_atom": 36.1, "vibrational_entropy_at_298_K_by_r²SCAN_in_J/(K·mol_of_atoms)": 34.3, "harmonic_heat_capacity_at_298_K_by_r²SCAN_in_J/(K·mol_of_atoms)": 22.7}, "structure": {"cell": {"a": 5.758, "c": 10.384}, "sites": [["Ag", "4a", 0, 0, 0], ["Ga", "4b", 0, 0, 0.5], ["S", "8d", 0.2894, 0.25, 0.125]], "relaxed_in": "r²SCAN", "starting_structure": "a measured one from the Crystallography Open Database"}, "notes_on_the_results": {"notes": ["Stability: no mode is imaginary at the wavevectors that were calculated, and the interpolation finds none between them, though it can miss a weak instability to a uniform strain.", "At Γ the optical modes are at 34 (×2), 56, 64, 97 (×2), 157 (×2), 189, 205, 218 (×2), 242, 289, 314 (×2), 327, 356, 358 and 359 (×2) cm⁻¹. That is without the field of a longitudinal wave, with which the highest is 390 cm⁻¹. No mode elsewhere is higher.", "On the zone's boundary, where a wave doubles the cell, the lowest mode at each point is 34 cm⁻¹ at q = (1/2, 0, 1/2), 35 cm⁻¹ at q = (0, 0, 1) and 39 cm⁻¹ at q = (1/2, 1/2, 0). The softest has 69% of its kinetic energy on Ag, 16% on S and 15% on Ga. Ag moves furthest. Here q is in the reciprocal axes of the conventional cell.", "Branches, with each element's share of their kinetic energy: 16 from 0 to 242 cm⁻¹ (37% Ag, 35% S, 28% Ga); 4 from 288 to 343 cm⁻¹ (77% S, 22% Ga); 4 from 350 to 390 cm⁻¹ (83% S, 17% Ga). The widest gap between them spans 46 cm⁻¹. The lowest gap runs from 242 to 288 cm⁻¹, and the frequency of its upper edge is 1.19 times that of its lower edge.", "The mean frequency is 194 cm⁻¹. By element it is 69 for Ag, 180 for Ga and 264 for S. At 298 K the root-mean-square displacement along one axis, averaged over all directions, is 0.167 Å for Ag, 0.104 Å for Ga and 0.113 Å for S.", "The zero-point energy is 36.1 meV per atom, and the vibrational free energy, with it, is −21 meV per atom at 298 K, −157 at 600 K and −396 at 1000 K. At 298 K the entropy is 34.3 and the heat capacity at constant volume 22.7 J/(K·mol of atoms), which is 91% of 3R. These leave out anharmonicity and thermal expansion.", "Along (ζ, 0, 0), ζ = 0: 0 (×3), 34, 35, 56, 64, 97, 97, 157, 159, 189, 205, 218, 224, 242, 289, 314, 327, 339, 356, 358, 359, 379; ζ = 1/4*: 26, 32, 38, 43, 55, 63, 71, 95, 97, 151, 158, 182, 201, 223, 224, 238, 288, 313, 327, 341, 352, 361, 361, 376; ζ = 1/2*: 39, 44, 46, 52, 64, 71, 85, 98, 114, 140, 156, 173, 195, 225, 225, 235, 290, 311, 328, 343, 350, 360, 368, 370; ζ = 3/4*: 38, 44, 51, 51, 56, 62, 89, 95, 134, 137, 159, 166, 200, 217, 226, 235, 299, 309, 329, 338, 352, 356, 371, 373; ζ = 1: 35 (×2), 51 (×2), 56 (×2), 89 (×2), 137 (×2), 163 (×2), 213 (×2), 227 (×2), 309 (×2), 330 (×2), 353 (×2), 375 (×2).", "Along (ζ, ζ, 0), ζ = 0: as above; ζ = 1/8*: 21 (×2), 37, 39, 44, 58, 68, 95, 96, 155, 158, 185, 204, 219, 226, 240, 288, 313, 328, 339, 355, 358, 360, 378; ζ = 1/4*: 32, 36, 42, 42, 62, 69, 82, 95, 98, 147, 158, 178, 202, 221, 229, 234, 288, 310, 329, 339, 352, 358, 362, 376; ζ = 3/8*: 39, 41, 42, 44, 58, 61, 89, 92, 120, 140, 164, 174, 204, 220, 228, 231, 291, 306, 330, 337, 351, 356, 365, 373; ζ = 1/2: 39 (×2), 46 (×2), 51 (×2), 91 (×2), 134 (×2), 170 (×2), 210 (×2), 229 (×2), 299 (×2), 333 (×2), 352 (×2), 369 (×2).", "Along (0, 0, ζ), ζ = 0: 0 (×3), 34 (×2), 56, 64, 97 (×2), 157 (×2), 189, 218 (×2), 230, 242, 289, 314 (×2), 327, 358, 359 (×2), 390; ζ = 1/4*: 14 (×2), 33, 37 (×2), 56, 67, 96 (×2), 158 (×2), 185, 217 (×2), 228, 240, 291, 317 (×2), 325, 358 (×2), 360, 388; ζ = 1/2*: 26 (×2), 43 (×2), 48, 54, 84, 93 (×2), 161 (×2), 174, 216 (×2), 226, 236, 295, 321, 322 (×2), 356 (×2), 364, 385; ζ = 3/4*: 33 (×2), 50, 52 (×2), 52, 91 (×2), 112, 158, 163 (×2), 214 (×2), 225, 231, 302, 315, 327 (×2), 354 (×2), 370, 380; ζ = 1: 35 (×2), 51 (×2), 56 (×2), 89 (×2), 137 (×2), 163 (×2), 213 (×2), 227 (×2), 309 (×2), 330 (×2), 353 (×2), 375 (×2)."]}, "run_times": {"this_calculation": ["r²SCAN single point, 9 runs (8 atoms, 128 k-points): 22 to 65 s each on 4 vCPUs (Intel Xeon), summing to 8.1 min.", "r²SCAN single point, 23 runs (16 atoms, 64 k-points): 15 to 82 s each on 16 vCPUs (Intel Xeon), summing to 13 min.", "r²SCAN DFPT permittivity and Born charges with their ground state (8 atoms, 5×5×5 k-mesh, 6×6×6 k-mesh for the field's response in a reduced basis): 4.8 min on 16 vCPUs (Intel Xeon).", "phonopy, phonon spectrum and thermal properties from given force constants (8 atoms): 2 s on 4 vCPUs (Intel Xeon).", "phonopy, phonon dispersion from given force constants (8 atoms): 1 s on 4 vCPUs (Intel Xeon).", "Together these used 5.3 vCPU-hours."]}}